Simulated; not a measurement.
{"formula": "TaVMo6", "space_group": "Cmmm", "property": "plasma frequency and Fermi velocity", "method": {"name": "r²SCAN", "program": "The DFT code and BoltzTraP2 26.3.1", "known_error": "In our tests on 28 metals, its plasma frequencies missed the measured ones by 13% in the median and were mostly too high, most of all in the magnets Fe and FeSn, at 1.7 and 2.6 times the measured."}, "notes": ["BoltzTraP2 interpolated the bands from 4950 irreducible k-points. The sums over the Fermi surface are at 300 K, without spin–orbit coupling. The plasma frequency is Drude's, unscreened. All electrons are taken to have one mean free path λ, which isn't calculated. Correlations that make electrons heavier are left out."], "values": {"plasma_frequency_eV": 6.77, "rms_fermi_velocity_1e5_m_per_s": 7.9, "resistivity_times_mean_free_path_1e-16_ohm_m2": 9.0, "lowest_plasma_frequency_eV": 6.59, "highest_plasma_frequency_eV": 6.96, "resistivity_times_mean_free_path_along_best_axis_1e-16_ohm_m2": 8.76, "resistivity_times_mean_free_path_along_worst_axis_1e-16_ohm_m2": 9.25}, "structure": {"cell": {"a": 6.297, "b": 8.909, "c": 4.443}, "sites": [["Ta", "2a", 0, 0, 0], ["V", "2b", 0.5, 0, 0], ["Mo", "4e", 0.25, 0.25, 0], ["Mo", "4h", 0.2554, 0, 0.5], ["Mo", "4j", 0, 0.2509, 0.5]], "relaxed_in": "r²SCAN", "starting_structure": "a calculated one from the Alexandria database"}, "ground_state": {"method": "r²SCAN", "program": "dft", "energy_above_hull_meV_per_atom": 22, "magnetic_order": "none"}, "notes_on_the_results": {"notes": ["The plasma frequency is 6.96 eV along a, 6.76 along c and 6.59 along b, with a root mean square of 6.77. On their own k-mesh, these sums have 0.44 states per eV and atom at the Fermi level.", "The resistivity times λ is 8.76 × 10⁻¹⁶ Ω m² along a, 9.01 along c and 9.25 along b, with a harmonic mean of 9.00."]}, "run_times": {"this_property": ["r²SCAN single point with band energies (8 atoms, 441 k-points, bands at 115 k-points): 14 s on 4 vCPUs (AMD EPYC).", "r²SCAN single point with band energies, 12 runs (8 atoms, 441 k-points): from 8 s (bands at 283 k-points) to 21 s (bands at 1,238 k-points) on 16 vCPUs (AMD EPYC), summing to 2.9 min.", "BoltzTraP2, band interpolation and Boltzmann transport, 4 runs (8 atoms, 10 bands): from 12 s (115 irreducible k-points) to 34 s (1,793 irreducible k-points) on 4 vCPUs (AMD EPYC), summing to 77 s.", "BoltzTraP2, band interpolation and Boltzmann transport (8 atoms, 10 bands, 4,950 irreducible k-points): 2.2 min on 32 vCPUs (AMD EPYC).", "Together these used 2.0 vCPU-hours."]}}